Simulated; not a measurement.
{"formula": "K2C3O3N3H", "space_group": "Cmcm", "property": "large polarons", "method": {"name": "r²SCAN, by Fröhlich's model and Feynman's solution of it, from the band masses, the Born charges and the vibrations at Γ", "program": "dft", "known_error": "In our tests on six simple semiconductors and halides, the electrons' coupling lay within 20% of the value that follows from measurements in five (listed by Devreese, arXiv:cond-mat/0004497) and was half of it in CuCl (whose measured phonon we took from memory), and holes, edges of d or f bands and compounds of Pb, Bi or Po weren't tested."}, "notes": ["Masses are in electron masses, at the polar phonons' energy from each band edge, and α is the Fröhlich coupling. The model leaves out short-range forces, which can trap a carrier whatever its α.", "Here k is in the reciprocal vectors of the cell that is given.", "The remaining notes are on the crystal's structure and ground state.", "The gap in r²SCAN is typically 20 to 30% too narrow, by our tests."], "structure": {"cell": {"a": 13.087, "b": 6.631, "c": 6.84}, "sites": [["K", "8e", 0.177, 0, 0], ["C", "4c", 0, 0.2455, 0.25], ["C", "8g", 0.0926, 0.5415, 0.25], ["O", "4c", 0, 0.0535, 0.25], ["O", "8g", 0.1726, 0.6467, 0.25], ["N", "4c", 0, 0.6402, 0.25], ["N", "8g", 0.0926, 0.3396, 0.25], ["H", "4c", 0, 0.794, 0.25]], "relaxed_in": "r²SCAN", "starting_structure": "a measured one from the Crystallography Open Database"}, "values": {"electron_frohlich_coupling": 10.4, "electron_polaron_binding_meV": null, "electron_polaron_mass_m_e": null, "hole_frohlich_coupling": 13.3, "hole_polaron_binding_meV": null, "hole_polaron_mass_m_e": null, "mean_longitudinal_polar_phonon_meV": 38}, "ground_state": {"method": "r²SCAN", "program": "dft", "energy_above_hull_meV_per_atom": 0, "magnetic_order": "none"}, "notes_on_the_results": {"notes": ["ε∞ is 2.63 and ε₀ is 6.24, and 1/ε∞ − 1/ε₀, as a mean over directions, is 0.223. The longitudinal polar modes that screen most lie between 18 and 194 meV. One mean stands for them only roughly.", "Electrons, at the zone-boundary point k = (0.5, 0.5, 0): the conductivity mass is 2.8, and α uses ⟨√m⟩² = 5.0. Summed over the polar modes, α is 10.40, and with a mean phonon of 38 meV the length √(ħ/2mω) is 4.5 Å. The polaron is bound by 542 meV, and its mass is 1400. With the band's anisotropy, the coupling adds to the polaron's mass, to first order, as α = 15.96 would in a round band. By direction and band, the masses run from about 1.2 to 370 or more, so one mass stands for them only roughly. The polaron's binding and mass count as no value, since so strongly coupled a carrier may well trap itself and hop, which a large polaron's model doesn't describe.", "Holes, at a point near k = (1, 0.21, 0): the conductivity mass is 8.8, and α uses ⟨√m⟩² = 8.6. Summed over the polar modes, α is 13.26, and with a mean phonon of 39 meV the length √(ħ/2mω) is 3.4 Å. The polaron is bound by 847 meV, and its mass is 5800. With the band's anisotropy, the coupling adds to the polaron's mass, to first order, as α = 16.75 would in a round band. By direction and band, the masses run from about 4.3 to 29 or more, so one mass stands for them only roughly. The polaron's binding and mass count as no value, since so strongly coupled a carrier may well trap itself and hop, which a large polaron's model doesn't describe.", "Each band within 0.12 eV of an edge is calculated out to 0.4 Å⁻¹ from it, and interpolated smoothly between the calculated directions. The conductivity mass is from the carriers' mean squared speed in those bands, by Boltzmann's weights. Their kT is set to two fifths of the phonons' energy, so that a parabolic band's current would be carried at that energy.", "For the coupling and the range of masses, a band is taken as a parabola in each direction, which understates α and the polaron's mass where it flattens further out. Where it doesn't reach the phonons' energy, the parabola is fitted where it comes nearest to that, and is rough. In the coupling, a split-off band counts by its Boltzmann factor at 300 K, or is left out if it's over 0.04 eV away and flat in some direction. A polaron's mass is the conductivity mass times the factor that Feynman's whole solution gives for the ellipsoid that best fits its band."]}, "run_times": {"this_property": ["r²SCAN DFPT Γ-point phonons, permittivity and Born charges with their ground state (24 atoms, 36 k-points, further k-points of its own for the field's response): 28 s on 16 vCPUs (AMD EPYC).", "r²SCAN single point with band energies, 2 runs (24 atoms, 36 k-points): 13 s (bands at 91 k-points) and 16 s (bands at 98 k-points) on 16 vCPUs (AMD EPYC).", "Together these used 15 vCPU-minutes."]}}